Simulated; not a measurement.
{"reaction": "In(NEt2) → In(NHEt) + C2H4", "what": "Loss of an alkene from NEt2 in (diethylamido)indium, in the gas", "ligands": {"NEt2": "diethylamido", "NHEt": "ethylamido"}, "about": "Each species is calculated as one uncharged molecule in vacuum, in its lowest form found, whatever its form in a real solid, liquid or vapour. Molecules are chosen to fill series, and some have never been made.", "series": ["Loss of an alkene from NEt2 in M(NEt2), in the gas", "Loss of an alkene from X in InX, in the gas"], "method": {"program": "The DFT code, in Gaussian basis sets, with all electrons and scalar relativity (X2C).", "structures": "Shapes, conformers and spins were searched with the learned potential OrbMol-v2. The lowest few of each spin were then relaxed in PBE0-D3(BJ), which also gave the harmonic vibrations. That used x2c-TZVPPall on C and H, and the energies' basis on other atoms.", "energies": "Single points on those structures, each with a search for lower electronic states, in x2c-TZVPPall (quadruple zeta from K on) with added diffuse functions, and with no counterpoise correction. Open shells are unrestricted, and so is a singlet where that lowers it. Each species has the spin that is lowest in ωB97M-V, which is the main method. ωB97M(2) is a double hybrid.", "CCSD(T)": "On restricted Hartree–Fock orbitals, in x2c-TZVPPall, plus MP2's change on going to x2c-QZVPPall with added diffuse functions. Hf to Hg instead have cc-pwCVTZ-PP and cc-pwCVQZ-PP, with core potentials. The valence is correlated, with any shells just under it, and the rest is frozen. It isn't extrapolated to a complete basis.", "thermal_terms": "An ideal gas at 1 bar, of rigid rotors with PBE0-D3(BJ)'s unscaled harmonic vibrations. The entropy of modes under about 100 cm⁻¹ is damped by Grimme's formula. Only one conformer counts, so entropies and free energies of floppy molecules are rough. All the methods share these terms, and the spin–orbit shift.", "charges_and_bond_orders": "Intrinsic charges and spin populations come from the DFT code's own form of intrinsic atomic orbitals, and bond orders are Wiberg–Mayer indices in similar orbitals.", "spin_orbit_coupling": "Its shift is that of self-consistent two-component PBE0, in a triple-zeta basis with spin–orbit core potentials on heavy atoms. A light degenerate radical has its first-order lowering instead, and a free F, Cl or Br atom has its hydride's shift plus that lowering (an atom's from the DFT code's built-in PBE atom)."}, "check_against_measurements": "This kind of step is unchecked, as the check had no such case. On 16 measured enthalpies of reductive elimination (of H2, CH4, SiH4 or a halogen, mostly from groups 13 and 14), ωB97M-V is off by a mean of 11 kJ/mol (3.7%), and passes the marks that were set beforehand.", "check_of_the_search": "Of 139 random reactions that were searched again, with 2.5 times the effort and other random starts, 0 of 263 species and 2 of 32 saddles came out over 4 kJ/mol lower. The largest fall in a barrier was 41 kJ/mol (13%). The reaction enthalpies moved by a mean of 0.1 kJ/mol (0.04%). That leaves out 1 whose repeat hadn't ended.", "products_less_reactants": {"enthalpy_at_298_K_kJ_per_mol": {"ωB97M-V": 81.3, "PBE0-D3(BJ)": 96.6, "r²SCAN-D4": 89.8, "ωB97M(2)": 84.6, "CCSD(T)": 79.3}, "agreement": "The 5 values agree on its sign. They span 17 kJ/mol, or 21% of ωB97M-V's.", "its_parts_kJ_per_mol": {"ωB97M-V electronic energy": 91.1, "spin–orbit shift": 0.0, "PBE0-D3(BJ) zero-point energy": -13.5, "heating to 298 K": 3.6}, "PBE0-D3(BJ)_entropy_at_298_K_J_per_mol_K": 172, "ωB97M-V_Gibbs_energy_at_1_bar_kJ_per_mol": {"298 K": 30, "500 K": -5, "700 K": -40}, "D3(BJ)_dispersion's_part_of_PBE0's_value_kJ_per_mol": 11.7}, "barrier": {"path": "One step, in the reactant's spin, in which a hydrogen moves from the alkyl group's second carbon to the ligand's donor atom, whose bond to that group breaks. No other mechanism was searched, and one may be faster.", "no_result": "In 48 tries the learned potential OrbMol-v2 found no saddle point that joins these reactants and products. That doesn't show that there is none."}, "species": [{"species": "In(NEt2)", "name": "(diethylamido)indium", "formula": "C4H10InN", "spin": "singlet", "spins_tried": ["singlet", "triplet"], "starts_relaxed": {"by the learned potential": 38, "by DFT, until clearly higher": 3}, "in_PBE0-D3(BJ)": {"bonds_to_the_centre": [{"ligand": "NEt2", "count": 1, "distances_Å": {"In–N": 2.115}, "bond_order": 0.95, "relaxed_force_constant_N_per_m": 201, "ligand's_intrinsic_charge_e": -0.34}], "centre's_charge_e": {"intrinsic": 0.34, "Bader": 0.58}, "dipole_moment_D": 0.19, "highest_filled_level_eV": -5.52, "orbital_gap_eV": 4.35, "zero_point_energy_kJ_per_mol": 359.5, "entropy_at_298_K_J_per_mol_K": 377, "strongest_harmonic_infrared_bands_[cm⁻¹,km/mol]": [[1210, 137], [2934, 379], [3023, 44], [3084, 49], [3122, 71]], "atoms_Å": "In 0.000 0.000 0.000; C -2.850 0.328 1.472; C -3.096 -0.536 0.252; N -1.902 -0.770 -0.511; C -2.154 -1.590 -1.664; C -0.906 -1.848 -2.482; H -3.771 0.490 2.033; H -2.463 1.312 1.189; H -2.133 -0.144 2.153; H -3.868 -0.054 -0.373; H -3.543 -1.491 0.579; H -2.588 -2.560 -1.363; H -2.914 -1.122 -2.314; H -1.125 -2.472 -3.350; H -0.475 -0.913 -2.853; H -0.145 -2.368 -1.890"}}, {"species": "In(NHEt)", "name": "(ethylamido)indium", "formula": "C2H6InN", "spin": "singlet", "spins_tried": ["singlet", "triplet"], "starts_relaxed": {"by the learned potential": 30, "by DFT, until clearly higher": 4}, "in_PBE0-D3(BJ)": {"bonds_to_the_centre": [{"ligand": "NHEt", "count": 1, "distances_Å": {"In–N": 2.089}, "bond_order": 1.0, "relaxed_force_constant_N_per_m": 218, "ligand's_intrinsic_charge_e": -0.38}], "centre's_charge_e": {"intrinsic": 0.38, "Bader": 0.59}, "dipole_moment_D": 0.22, "highest_filled_level_eV": -5.89, "orbital_gap_eV": 4.55, "zero_point_energy_kJ_per_mol": 211.9, "entropy_at_298_K_J_per_mol_K": 329, "strongest_harmonic_infrared_bands_[cm⁻¹,km/mol]": [[391, 136], [1149, 54], [1281, 62], [2964, 118], [3122, 39]], "atoms_Å": "In 0.000 0.000 0.000; C 1.814 0.261 -2.785; C 2.755 0.396 -1.605; N 2.038 0.287 -0.357; H 1.050 1.044 -2.764; H 1.310 -0.711 -2.771; H 2.345 0.343 -3.734; H 3.279 1.360 -1.687; H 3.534 -0.377 -1.692; H 2.663 0.369 0.436"}}, {"species": "C2H4", "name": "ethylene", "formula": "C2H4", "smiles": "C=C", "spin": "singlet"}], "run_times": ["search over shapes, conformers and spins, with the learned potential OrbMol-v2, 3 runs (6 to 16 atoms): 14 to 69 s each on 4 vCPUs (AMD EPYC).", "PBE0-D3(BJ) relaxations and vibrations, in the DFT code (16 atoms): 255 s on 8 vCPUs (AMD EPYC).", "single points in four functionals, with PBE0's charges and bond orders, in the DFT code (16 atoms): 117 s on 8 vCPUs (AMD EPYC).", "PBE0-D3(BJ) relaxations and vibrations, in the DFT code, 2 runs (6 to 10 atoms): 10 to 242 s each on 4 vCPUs (AMD EPYC).", "single points in four functionals, with PBE0's charges and bond orders, in the DFT code, 2 runs (6 to 10 atoms): 17 to 95 s each on 4 vCPUs (AMD EPYC).", "PBE0 single points without and with spin–orbit coupling, in the DFT code, 3 runs (6 to 16 atoms): 3 to 12 s each on 4 vCPUs (AMD EPYC).", "CCSD(T) in a triple-zeta basis, and MP2 in a quadruple-zeta one, in the DFT code, 2 runs (10 to 16 atoms): 30 to 145 s each on 16 vCPUs (AMD EPYC).", "CCSD(T) in a triple-zeta basis, and MP2 in a quadruple-zeta one, in the DFT code (6 atoms): 5 s on 4 vCPUs (AMD EPYC).", "search for the saddle point, with the learned potential OrbMol-v2 (16 atoms): 457 s on 4 vCPUs (AMD EPYC)."]}